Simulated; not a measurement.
{"formula": "NiCu4Al5", "space_group": "C2/m", "property": "optical response and colour of a metal", "method": {"name": "r²SCAN", "program": "dft", "known_error": "In our tests on 21 metals, its reflectance near 633 nm missed the measured one by 4 percentage points in the median, but by 19 to 28 in copper, TiN and AuAl₂, and in an earlier test by 38 in VN."}, "notes": ["The spectrum is that of independent particles, without local fields or spin–orbit coupling. The free electrons' damping isn't calculated, but taken as 0.1 eV. The transitions between bands are smeared by 0.1 eV, and their lifetimes, which would smooth peaks and dips, are left out.", "A reflectance is a flat surface's at normal incidence, and the colour is that of its mirror reflection in daylight. They and ε are means over polarisations. The film is free-standing and has that mean ε, and the sunlight is AM1.5G. The sphere is far smaller than the wavelength, and a value for a range is a mean over photon energy. The dip is the lowest clear local minimum from 390 to 750 nm, and its place is only rough.", "r²SCAN puts the filled d bands of Cu too high, so any transitions from them begin too low, in a true metal by some tenths of an eV.", "The lowest plasmon is taken as the first energy at which ε₁ rises through zero with an ε₂ under 2, or under 5 if that zero is sharp. The strongest peak of energy loss can lie far higher. Over 8 eV ε₁ often grazes zero, so the plasmon can be many eV wide, and another zero could have counted. Its energy hasn't been tested against measurement."], "structure": {"cell": {"a": 11.902, "b": 4.015, "c": 6.746, "beta": 123.59}, "sites": [["Ni", "2a", 0, 0, 0], ["Cu", "4i", 0.1129, 0, 0.4481], ["Cu", "4i", 0.2597, 0, 0.2784], ["Al", "2d", 0, 0.5, 0.5], ["Al", "4i", 0.1482, 0, 0.8511], ["Al", "4i", 0.3816, 0, 0.7765]], "relaxed_in": "r²SCAN", "starting_structure": "a calculated one, made by putting other elements into a structure from the Materials Project or the Crystallography Open Database and relaxing it with the learned potential PET-OMat"}, "values": {"unscreened_plasma_energy_of_free_electrons_eV": 6.61, "least_unscreened_plasma_energy_over_polarisations_eV": 5.7, "polarisation_of_plasmon_and_onset": "in the direction in which the crystal conducts best", "lowest_plasmon_eV": 16.35, "interband_onset_eV": null, "reflectance_percent": {"450 nm": 57, "550 nm": 48, "633 nm": 47, "650 nm": 48}, "permittivity_at_633_nm": {"ε1": 1.9, "ε2": 14}, "dip_in_reflectance": {"wavelength_nm": 600, "reflectance_percent": 46}, "interband_ε2": {"0.5 eV": 49, "0.75 eV": 29, "1 eV": 18, "1.25 eV": 12, "1.5 eV": 11, "2 eV": 14, "3 eV": 19, "5 eV": 7.0}, "colour_CIELAB": {"L*": 75, "a*": 1, "b*": -8, "C*": 8}, "sunlight_absorbed_by_an_opaque_piece_percent": 36, "daylight_through_a_10_nm_film_percent": 25, "width_of_hyperbolic_range_eV": 0.0, "absorption_of_a_small_sphere_in_water_um2_per_um3": {"400 to 700 nm": 13, "700 to 1350 nm": 6.8}, "mean_interband_ε2_from_800_to_2500_nm": 21}, "ground_state": {"method": "r²SCAN", "program": "dft", "energy_above_hull_meV_per_atom": 31, "magnetic_order": "none"}, "notes_on_the_results": {"notes": ["The free electrons' plasma energy is 6.61 eV (7.5 along b, 6.5 at 12° from c and 5.7 at 45° from a). The plasmon is given for light polarised in the direction in which the crystal conducts best. That polarisation's ε₁ first rises through zero at 1.99 eV, but with an ε₂ of 12 that is too damped to count as a plasmon. The lowest zero that is sharp, or has little loss, is the plasmon at 16.35 eV.", "Up to 8 eV, the mean ε₂ of the transitions between bands has a local peak of 23 at 2.7 eV. For light polarised in the direction in which the crystal conducts best, the ε₂ of the transitions between bands is already over 1 at 0.3 eV, the lowest energy that is looked at, so no onset is given. A clear window, in which it stays under 1 just above the plasmon, is looked for only where the plasmon lies under 5 eV.", "At 633 nm, by axis, ε is −0.77 + 11i along b, −0.64 + 16i at 8° from c and 7.2 + 15i nearly perpendicular to the bc plane. Depending on the polarisation, the reflectance runs from 44 to 51%, a contrast of 7 points.", "Between 0.5 and 5 eV, a small sphere of it in water absorbs with its most prominent peak at 1.88 eV, where its cross-section for each volume is 13 μm² per μm³ and ε is −2.9 + 11i for the polarisation that absorbs most. By 5 eV that cross-section has risen further, to 74. The sphere's plasmon needs ε₁ near −3.5 and a small ε₂.", "From 1.60 eV to 2.02 eV, ε₁ is negative for one polarisation and positive for another, and that is the widest of several such stretches. But to count as hyperbolic it has to be larger in size than ε₂ in both, and no such range is 0.05 eV wide. Within that stretch it comes nearest at 1.83 eV, where ε is −4.4 + 11i along b and 5.5 + 14i perpendicular to the bc plane."]}, "run_times": {"this_property": ["r²SCAN single point with independent-particle optics (10 atoms, 525 k-points, 104 bands, k·p interpolation between the k-points): 50 s on 16 vCPUs (AMD EPYC)."]}}